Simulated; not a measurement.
{"formula": "Tm2Cr2C3", "space_group": "C2/m", "property": "electron–phonon coupling and superconductivity", "method": {"name": "An attempt at harmonic phonons and their coupling to the electrons by linear response in r²SCAN, without spin–orbit coupling, and then at the isotropic Eliashberg equations, with an assumed μ* of 0.13, the conventional value (arXiv:cond-mat/9604124), which we take at the phonons' root mean square energy", "program": "our DFT code", "known_error": "In our tests on 39 superconductors it gave 0.3 to 5.5 times the measured transition temperature, and typically 1.3 times, on 20 its λ was typically 1.5 times the value inferred from experiment, and a few metals that hardly superconduct, or don't, got transitions of up to 12 K, but no crystal in those tests has 4f moments."}, "notes": ["The 4f moments of Tm, which would break the pairs and could remove any transition, are left out.", "In our test, V and two compounds of Ni got three to five times their measured transitions, and other crystals that are rich in V, Cr or Ni may too.", "The remaining notes are on the crystal's structure and ground state.", "Tm is calculated as trivalent, with its 4f electrons held in the core, so their moment and levels are left out. Its PAW file is pslibrary's, regenerated with an added f projector that was set by agreement with VASP.", "r²SCAN can give a metal moments that are too large, or that the real one lacks, and can choose the wrong order."], "caution": "Some of these results are doubtful; see the notes after them.", "structure": {"cell": {"a": 10.384, "b": 3.335, "c": 5.453, "beta": 106.21}, "sites": [["Tm", "4i", 0.3923, 0, 0.6839], ["Cr", "4i", 0.1551, 0, 0.8857], ["C", "2a", 0, 0, 0], ["C", "4i", 0.2834, 0, 0.2338]], "relaxed_in": "r²SCAN", "starting_structure": "a calculated one from the Materials Project"}, "values": {"electron_phonon_coupling_lambda": null, "superconducting_temperature_without_4f_moments_K": null}, "ground_state": {"method": "r²SCAN", "program": "our DFT code", "energy_above_hull_meV_per_atom": 0, "magnetic_order_without_4f_moments": "antiferromagnetic"}, "notes_on_the_results": {"notes": ["No value is given. The ground state has moments, which a run in PBEsol didn't keep, and this calculation is of the crystal without them.", "The run's numbers follow all the same. They may be far off.", "Our DFT code relaxed the crystal again in r²SCAN, where its volume is 0.9% smaller. Linear response gave its harmonic phonons and their coupling to the electrons, on a mesh that stands for a supercell 12 Å wide. The electrons' smearing of 0.4 eV, with which the phonons were calculated, can hide a weak charge-density wave. For the sums over the Fermi surface, the phonons and their coupling were interpolated onto a much denser mesh.", "Coupling: λ = 0.58, with 0.57 states per eV per atom at r²SCAN's Fermi level. The phonons that couple have a logarithmic mean of 27.7 meV and a root mean square of 42.6 meV, so λ⟨ω²⟩ = 1062 meV². That product goes inversely as the mass of the atoms that move, so it weighs light atoms most, and compares the strength of scattering only between crystals of like masses. The highest phonon is 96.1 meV.", "Phonons under 24.3 meV give half of λ. By wavevector, the 30% of the zone that couples most strongly gives half. The three lowest of the 21 branches give 26%. By the atoms that move, Tm gives 0.21, Cr gives 0.19 and C gives 0.19.", "Transition: the isotropic Eliashberg equations give 3.8 K with an assumed repulsion of μ* = 0.13 at the phonons' root mean square energy, 5.8 K with 0.10 and 2.3 K with 0.16. McMillan's formula gives 4.7 K, and Allen and Dynes's 4.8 K.", "The anisotropic equations, which let the gap vary over the Fermi surface as it can in a clean crystal, and follow the density of states away from the Fermi level, give 5.8 K. At a quarter of that temperature, the middle 90% of the states at the Fermi level have gaps of 0.34 to 1.24 meV, a spread of 128% of their mean.", "The coupling makes the electrons 1 + λ = 1.58 times as heavy, and with that their heat capacity over the temperature is γ = 14.84 mJ/(mol K²) per formula unit. The bands alone give a plasma energy of E = 2.4 eV and a Fermi speed of v = 0.22 × 10⁶ m/s, in the mean over directions. Without defects, the London penetration depth is then ħc√(1 + λ)/E = 104 nm. Mitrović's fit gives a superconducting gap of Δ = 0.582 meV for the isotropic transition, and so a coherence length of ħv/(πΔ(1 + λ)) = 50.3 nm.", "With an eighth of the points on the mesh for the Fermi surface, λ comes out within 1%, and the transition within 0.1 K. The full mesh's density of states is within 3% of the converged one. The phonons' own mesh wasn't refined. At q = (0, 0, 0.5), q = (0.5, 0.5, 0) and q = (1, 0, −0.5) in the reciprocal axes of the cell that is given, where a distortion would double the primitive cell, the phonons are merely interpolated, so an instability there could be missed."]}, "run_times": {"this_property": ["Our DFT code, r²SCAN single point, 2 runs (7 atoms): 17 s (120 k-points) and 57 s (972 k-points) on 4 vCPUs (Intel Xeon).", "Our DFT code, r²SCAN relaxation (7 atoms, 432 k-points, 6 steps): 14 s on 16 vCPUs (Intel Xeon).", "Our DFT code, r²SCAN DFPT electron–phonon coupling with its ground state, Boltzmann resistivity and Eliashberg equations (7 atoms, 432 k-points, 16-point q-mesh, 8,192-point fine k- and q-mesh): 67 min on 60 vCPUs (Intel Xeon).", "Together these used 67 vCPU-hours."]}}